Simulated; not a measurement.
{"material": "amorphous SiO₂/largely crystalline HfO₂ with an oxide layer of Ta, at 10.9×10¹⁴ cations/cm²", "family": "thinner and thicker dipole layers between amorphous silica and largely crystalline hafnia", "design": {"dopant": "Ta", "codopant": null, "share": 50, "cations": 12}, "added_cations_1e14_per_cm2": {"Ta": 10.88}, "method": "Learned potentials made this structure. NEP89 quenched the two films, and PET-MAD relaxed them, and then, with every mass set to 25 u, melted the middle of the stack at 5000 K, held it at 3200 K for 4.5 ps, cooled it to 1400 K in 9 ps and then to 100 K, and relaxed it. r²SCAN at 500 eV (PAW, Γ point, dipole correction) then relaxed it for up to 12 steps, towards 0.12 eV/Å. Atoms tagged 0 stayed where the potentials put them, and those tagged 2 moved as one body. The undoped stacks' and crystalline oxides' values were calculated beforehand in the DFT code, with the same PAW files. A threshold shift is the vacuum step of a blank, which is the same stack with a layer of HfO₂, less this stack's. The blank's layer has as many cations as this one. What HSE06 adds to the blank is taken from a blank with eight. No cell was tested for whether bonds still join the silica to the hafnia.", "check_against_measurements": "At this dose the method failed its check. With La, Al and Y, mean shifts from the blank were 0.37 V off, where predicting no shift gives 0.29, though the three came out in the measured order. From the stack with no layer, which wasn't the check's zero, they were 0.20 V off. The measured values were interpolated or scaled from other doses, and the other elements and quantities are unchecked at this one. Measured with Ta alone, in other stacks: about +0.1 V from a cap of unknown dose (Sato et al., VLSI Symposium 2008).", "limits": "There is no silicon channel, gate metal or fixed charge, and the layer was put at the interface by hand. The potentials have no explicit long-range electrostatics. PET-MAD's energies favour large dipoles more than r²SCAN's do, so it probably exaggerates differences between layers. The slab's free faces can set its gap. The melt's height is fixed by an assumed volume for each oxide, which the added thickness mostly repeats.", "note": "This is one small glass. Its step scatters from glass to glass by 0.6 to 1.2 V, depending on the layer, so only the mean of many is a prediction. A state's shares are as the DFT code divides it among the atoms, and another division would give other shares.", "zero_of_the_shifts": "The blank only adds HfO₂ to HfO₂, which should shift nothing, yet its vacuum step lies 0.41 ± 0.05 V from that of the stack with no layer, for an unknown cause. So the zero of these shifts is unsure by about that much, and those from the blank were mostly more negative than the measured ones. This layer's mean shift is negative from the blank and positive from the stack with no layer, so the calculation doesn't show which way it moves a threshold.", "threshold_shift_of_all_cells_V": {"mean": -0.365, "standard_error": 0.061, "cells": 128, "mean_from_the_stack_with_no_layer": 0.045}, "r2SCAN": {"vacuum_step_hafnia_less_silica_eV": -1.998, "slab_gap_eV": 3.941, "highest_filled_state_shares": {"Si": 0.01, "O": 0.96, "Hf": 0.02, "Ta": 0.02}, "lowest_empty_state_shares": {"Si": 0.0, "O": 0.38, "Hf": 0.2, "Ta": 0.42}, "threshold_shift_V": 0.483, "largest_force_left_eV_per_angstrom": 0.087, "dopants": {"Ta": {"effective_coordination_number": 4.84, "oxygen_bond_angstrom": 1.931, "share_of_its_oxygens_on_Si": 0.28, "share_of_its_oxygens_on_Hf": 0.52}}, "Si_O_Si_bridges": 41, "oxygens_on_one_Si": 14, "O_O_bonds": 0}, "structure_from_the_learned_potentials": {"cell_angstrom": [10.5, 10.5, 31.0], "elements": "Si Si O O O Si O Si Si O O Si O O Si O O O O O O Si O O Si Si Si Si O O O Si O O O O Si O Si O O O O O Si O O O Si O O Si O Si O O Si O O O Si O Si O O O O O Si O Si O Hf O Hf O O O O O O O O O Hf Hf Hf Hf O O O O O O O Hf Hf Hf O O O O O Hf Hf O O O O Hf O Hf O O O Hf O Hf Hf O Hf O O Hf O O O O Hf Hf Hf O Hf O O O O O Hf O Hf O O O Ta O O Ta O O Ta O Ta O Ta O Ta O O O O Ta Ta O O O O O O Ta O O O O O O O O O O Ta O Ta O O Ta", "tags": "110100111011100001001011010000100110001000000011011111000101111100111011111111111121212121222112112221222221222212122122121212212121112121111222111111111111111111111111111111111111111111", "positions_angstrom": [[9.199, 6.427, 11.539], [5.717, 7.544, 9.324], [6.332, 1.3, 5.005], [3.866, 4.019, 12.378], [5.314, 8.679, 8.212], [4.929, 1.329, 5.858], [4.693, 1.686, 11.555], [7.607, 3.984, 10.355], [9.782, 1.587, 14.428], [9.841, 3.925, 6.732], [6.015, 3.812, 10.714], [8.94, 1.279, 11.431], [0.921, 3.608, 11.239], [1.359, 10.039, 5.251], [8.41, 9.022, 7.199], [3.289, 8.158, 5.432], [5.456, 6.79, 6.228], [10.411, 5.988, 10.566], [3.045, 9.826, 7.444], [9.927, 9.384, 6.77], [4.49, 6.601, 9.828], [8.284, 3.799, 7.193], [2.42, 1.712, 10.15], [7.325, 4.237, 15.326], [10.483, 0.13, 5.896], [7.625, 8.333, 15.99], [7.74, 1.018, 5.779], [6.879, 6.454, 6.922], [4.402, 2.863, 5.938], [0.426, 1.409, 6.766], [10.419, 1.203, 10.747], [3.821, 6.833, 6.211], [3.861, 0.31, 5.168], [6.089, 3.095, 13.317], [8.039, 5.338, 11.168], [8.003, 7.577, 6.594], [0.567, 2.962, 7.158], [3.082, 6.84, 7.689], [0.942, 2.342, 10.212], [7.867, 2.301, 6.766], [8.279, 9.181, 8.791], [9.19, 0.723, 5.025], [6.716, 6.516, 8.542], [3.444, 5.372, 5.584], [4.472, 10.071, 8.218], [1.948, 3.514, 6.584], [9.042, 1.375, 13.028], [4.209, 10.377, 9.773], [2.856, 9.693, 5.814], [8.947, 8.38, 15.116], [8.275, 2.651, 10.957], [3.459, 5.798, 8.855], [6.446, 8.353, 10.507], [6.037, 3.261, 14.923], [8.104, 3.951, 8.785], [0.556, 2.949, 8.776], [3.469, 4.04, 6.534], [0.822, 1.128, 14.209], [7.447, 10.14, 6.561], [6.859, 9.756, 16.302], [5.173, 3.175, 11.966], [2.742, 10.416, 12.037], [1.238, 5.162, 10.878], [2.003, 5.852, 12.1], [3.98, 4.497, 8.039], [5.157, 0.792, 7.392], [2.164, 5.271, 9.591], [8.08, 10.473, 11.028], [3.527, 0.804, 10.895], [7.414, 4.981, 6.498], [7.937, 9.009, 10.371], [8.881, 7.956, 11.132], [5.891, 9.028, 20.798], [7.635, 7.699, 20.412], [7.756, 1.215, 21.87], [1.844, 5.166, 17.478], [0.181, 2.384, 19.997], [2.347, 5.659, 22.19], [6.036, 5.169, 22.266], [4.811, 4.197, 15.472], [1.168, 8.03, 21.41], [9.332, 7.775, 22.264], [2.412, 9.531, 25.987], [6.02, 7.73, 22.358], [2.41, 2.847, 24.461], [9.401, 3.93, 20.159], [5.91, 8.096, 24.467], [0.539, 0.882, 18.302], [4.161, 6.693, 23.981], [9.46, 2.551, 22.326], [9.412, 9.527, 25.992], [7.66, 9.215, 24.174], [2.41, 1.471, 25.934], [5.884, 0.109, 22.098], [8.215, 2.75, 17.37], [4.163, 0.182, 25.559], [2.445, 9.28, 20.284], [0.315, 6.486, 18.066], [2.411, 6.721, 25.936], [0.661, 9.214, 24.171], [0.664, 6.694, 23.98], [7.717, 2.698, 20.402], [0.66, 3.964, 24.168], [5.911, 2.848, 24.461], [7.662, 0.18, 25.56], [2.408, 4.28, 25.988], [7.659, 6.695, 23.981], [2.4, 2.508, 22.318], [4.16, 1.444, 23.977], [7.661, 5.431, 25.56], [0.663, 1.443, 23.976], [9.411, 2.847, 24.461], [6.19, 1.078, 18.283], [5.912, 4.276, 25.99], [5.869, 2.591, 22.34], [4.16, 5.431, 25.562], [7.662, 1.443, 23.977], [2.514, 8.755, 16.873], [0.662, 5.43, 25.559], [9.411, 6.718, 25.934], [0.673, 1.348, 21.802], [4.161, 3.965, 24.173], [7.752, 10.102, 20.469], [9.411, 8.097, 24.465], [9.911, 7.871, 19.297], [4.164, 9.217, 24.17], [9.411, 1.467, 25.93], [7.409, 5.236, 20.021], [2.412, 8.097, 24.464], [4.086, 1.259, 21.869], [0.662, 0.182, 25.557], [2.42, 0.665, 19.104], [4.256, 6.25, 21.836], [2.401, 0.038, 21.923], [5.91, 9.525, 25.995], [3.888, 8.065, 21.126], [9.412, 4.278, 25.988], [4.389, 10.276, 20.07], [7.666, 6.337, 21.942], [4.537, 2.34, 20.139], [5.912, 3.808, 20.694], [5.912, 1.465, 25.928], [7.662, 3.965, 24.171], [5.908, 6.716, 25.936], [9.377, 9.029, 20.705], [9.424, 4.828, 18.236], [4.324, 6.269, 14.024], [4.298, 1.106, 18.526], [9.661, 6.466, 13.103], [3.605, 2.592, 17.495], [5.15, 6.162, 15.802], [0.696, 2.63, 17.192], [7.754, 0.919, 17.114], [4.566, 5.2, 20.211], [2.201, 3.565, 16.684], [0.911, 8.876, 13.865], [0.044, 7.338, 14.611], [9.782, 5.84, 16.023], [9.515, 0.02, 22.124], [9.073, 0.254, 18.197], [3.584, 1.136, 14.403], [6.908, 6.72, 18.7], [0.661, 6.295, 21.789], [3.878, 7.12, 16.616], [9.82, 3.166, 14.925], [1.609, 6.276, 14.544], [0.787, 7.733, 16.488], [9.398, 5.199, 21.863], [3.313, 9.235, 14.932], [2.89, 5.17, 13.607], [5.597, 7.937, 18.975], [8.929, 0.851, 15.564], [0.571, 5.536, 20.049], [6.523, 7.342, 15.322], [4.148, 10.223, 17.153], [6.103, 5.58, 17.456], [6.09, 1.767, 15.603], [2.248, 3.779, 14.824], [1.306, 10.352, 16.835], [2.102, 8.058, 18.704], [8.959, 4.148, 16.269], [7.992, 7.622, 17.446], [2.176, 10.367, 13.832], [0.405, 10.199, 20.124], [5.75, 9.863, 13.774], [4.97, 0.052, 15.152]]}, "structure_after_r2SCAN": {"cell_angstrom": [10.5, 10.5, 31.0], "elements": "Si Si O O O Si O Si Si O O Si O O Si O O O O O O Si O O Si Si Si Si O O O Si O O O O Si O Si O O O O O Si O O O Si O O Si O Si O O Si O O O Si O Si O O O O O Si O Si O Hf O Hf O O O O O O O O O Hf Hf Hf Hf O O O O O O O Hf Hf Hf O O O O O Hf Hf O O O O Hf O Hf O O O Hf O Hf Hf O Hf O O Hf O O O O Hf Hf Hf O Hf O O O O O Hf O Hf O O O Ta O O Ta O O Ta O Ta O Ta O Ta O O O O Ta Ta O O O O O O Ta O O O O O O O O O O Ta O Ta O O Ta", "tags": "110100111011100001001011010000100110001000000011011111000101111100111011111111111121212121222112112221222221222212122122121212212121112121111222111111111111111111111111111111111111111111", "positions_angstrom": [[9.254, 6.479, 11.527], [5.718, 7.548, 9.323], [6.332, 1.3, 5.005], [3.878, 3.918, 12.163], [5.314, 8.679, 8.212], [4.929, 1.329, 5.858], [4.844, 1.62, 11.452], [7.672, 4.012, 10.357], [10.014, 1.549, 14.335], [9.841, 3.925, 6.732], [6.086, 3.841, 10.687], [8.99, 1.297, 11.402], [0.907, 3.663, 11.225], [1.359, 10.039, 5.251], [8.41, 9.022, 7.199], [3.289, 8.158, 5.432], [5.456, 6.79, 6.228], [10.462, 6.073, 10.54], [3.045, 9.826, 7.444], [9.927, 9.384, 6.77], [4.489, 6.602, 9.828], [8.284, 3.799, 7.193], [2.461, 1.758, 10.243], [7.466, 4.118, 15.173], [10.483, 0.13, 5.896], [7.875, 8.117, 16.052], [7.74, 1.018, 5.779], [6.879, 6.454, 6.922], [4.402, 2.863, 5.938], [0.426, 1.409, 6.766], [10.456, 1.214, 10.709], [3.821, 6.833, 6.211], [3.861, 0.31, 5.168], [6.098, 3.024, 13.263], [8.116, 5.362, 11.174], [8.003, 7.577, 6.594], [0.567, 2.962, 7.158], [3.082, 6.84, 7.689], [0.973, 2.376, 10.218], [7.867, 2.301, 6.766], [8.279, 9.181, 8.791], [9.19, 0.723, 5.025], [6.716, 6.516, 8.542], [3.444, 5.372, 5.584], [4.472, 10.071, 8.218], [1.948, 3.514, 6.584], [9.166, 1.397, 12.997], [4.148, 10.337, 9.764], [2.856, 9.693, 5.814], [9.254, 8.271, 15.273], [8.338, 2.69, 10.98], [3.465, 5.8, 8.847], [6.45, 8.366, 10.504], [6.204, 3.072, 14.866], [8.104, 3.951, 8.785], [0.556, 2.949, 8.776], [3.469, 4.04, 6.534], [1.039, 1.099, 14.093], [7.447, 10.14, 6.561], [7.15, 9.595, 16.235], [5.242, 3.122, 11.877], [2.904, 10.444, 12.145], [1.265, 5.206, 10.836], [2.122, 5.892, 12.002], [3.98, 4.497, 8.039], [5.157, 0.792, 7.392], [2.145, 5.256, 9.52], [8.096, 10.512, 11.01], [3.576, 0.8, 10.91], [7.414, 4.981, 6.498], [7.934, 9.037, 10.37], [8.885, 7.999, 11.146], [6.356, 8.818, 20.723], [7.991, 7.403, 20.284], [8.262, 0.922, 21.754], [2.307, 4.923, 17.29], [0.645, 2.116, 19.836], [2.882, 5.432, 21.964], [6.51, 4.863, 22.145], [4.973, 3.929, 15.556], [1.573, 7.788, 21.251], [9.785, 7.492, 22.115], [2.917, 9.239, 25.856], [6.49, 7.438, 22.242], [2.914, 2.555, 24.331], [9.901, 3.694, 20.024], [6.414, 7.804, 24.336], [1.022, 0.674, 18.095], [4.665, 6.401, 23.85], [9.958, 2.278, 22.199], [9.916, 9.235, 25.861], [8.164, 8.923, 24.044], [2.914, 1.179, 25.803], [6.389, -0.143, 22.03], [8.474, 2.611, 17.226], [4.667, -0.11, 25.428], [2.898, 9.05, 20.176], [0.73, 6.186, 17.899], [2.915, 6.43, 25.806], [1.165, 8.922, 24.041], [1.168, 6.402, 23.85], [8.206, 2.418, 20.297], [1.165, 3.673, 24.038], [6.415, 2.556, 24.331], [8.166, -0.112, 25.429], [2.913, 3.988, 25.857], [8.163, 6.403, 23.85], [2.89, 2.265, 22.189], [4.664, 1.152, 23.847], [8.165, 5.139, 25.43], [1.167, 1.151, 23.845], [9.915, 2.555, 24.33], [6.615, 0.87, 18.245], [6.416, 3.984, 25.86], [6.386, 2.32, 22.208], [4.665, 5.139, 25.432], [8.166, 1.151, 23.846], [2.929, 8.521, 16.742], [1.166, 5.138, 25.428], [9.916, 6.426, 25.804], [1.147, 1.085, 21.649], [4.665, 3.673, 24.043], [8.23, 9.826, 20.349], [9.915, 7.805, 24.335], [10.329, 7.574, 19.153], [4.668, 8.925, 24.039], [9.915, 1.175, 25.799], [8.0, 4.928, 19.915], [2.916, 7.806, 24.334], [4.56, 1.036, 21.741], [1.166, -0.11, 25.427], [2.839, 0.406, 18.988], [4.793, 6.056, 21.714], [2.839, -0.193, 21.814], [6.414, 9.233, 25.865], [4.312, 7.873, 21.148], [9.916, 3.986, 25.858], [4.83, 10.12, 20.06], [8.162, 6.048, 21.804], [4.972, 2.211, 20.051], [6.477, 3.518, 20.564], [6.416, 1.173, 25.798], [8.166, 3.673, 24.041], [6.412, 6.424, 25.806], [9.861, 8.748, 20.549], [9.927, 4.494, 18.076], [4.591, 5.976, 13.936], [4.719, 0.87, 18.43], [9.788, 6.518, 13.075], [4.087, 2.342, 17.436], [5.501, 5.923, 15.668], [1.322, 2.358, 16.999], [8.133, 0.744, 17.023], [5.474, 5.327, 19.921], [2.775, 3.362, 16.462], [1.2, 8.791, 13.937], [0.274, 7.274, 14.581], [10.003, 5.762, 15.99], [10.015, -0.256, 21.997], [9.519, 0.12, 18.045], [3.861, 1.023, 14.573], [6.971, 6.406, 18.756], [1.151, 6.032, 21.645], [4.273, 6.903, 16.506], [10.035, 3.11, 14.901], [1.767, 6.099, 14.479], [1.172, 7.54, 16.442], [9.923, 4.931, 21.775], [3.726, 9.06, 14.825], [3.028, 5.086, 13.454], [5.861, 7.848, 18.941], [9.244, 0.717, 15.458], [1.035, 5.266, 19.907], [6.839, 7.171, 15.217], [4.558, 9.972, 17.118], [6.458, 5.326, 17.302], [6.409, 1.588, 15.508], [2.517, 3.623, 14.615], [1.776, 10.178, 16.552], [2.597, 7.864, 18.594], [9.113, 4.089, 16.178], [8.086, 7.388, 17.498], [2.44, 10.334, 13.96], [0.849, 9.929, 19.954], [6.08, 9.834, 13.605], [5.344, -0.165, 15.078]]}, "run_times": ["melt and quench of 2 cells with the learned potential PET-MAD, 64 runs (186 atoms): 2,757 to 5,511 s each on 4 vCPUs (AMD EPYC, Intel Xeon).", "r²SCAN relaxation, 128 runs (186 atoms): 140 to 1,916 s each on 16 vCPUs (AMD EPYC, Intel Xeon).", "HSE06 single point, 4 runs (186 atoms): 699 to 1,373 s each on 16 vCPUs (AMD EPYC, Intel Xeon)."]}